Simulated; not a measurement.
{"series": "Permittivity and gap: perovskite CaTiO₃ with 1 Sr for Ca in 8 formula units, made neutral, with its cations in a quasi-random order, stress-free", "what_changes": "what makes it neutral", "about": "These values are gathered from the members' own records, and the series may have further members that aren't given here. A pair of members is compared in the methods that have both. The methods disagree on it if two put it in opposite orders, each by more than any stated margin, and it's otherwise too close to tell if one is within that margin. Signs are counted likewise. A percentage is null where the mean size is within the margin. Agreement between methods doesn't show that they're right.", "quantities": [{"quantity": "1000 over the mean static permittivity", "methods_and_checks": ["DFT in VASP at 0 K, in small ordered cells, from structures that the learned potential PET-MAD proposed. Each functional has its own relaxations. A ferroelectric cell's permittivity is that of one frozen domain. So a dopant or strain that makes it more polar can lower it here, and yet raise it at room temperature, by bringing the Curie point nearer. No such permittivity has a check against measurements. Of the checks against measurements that bear on such cells, r²SCAN+rVV10 passed 2 and missed 3, as the members' records say. It missed the check of changes with doping and alloying. A doped cell is one arrangement in one shape of cell, either of which can decide the sign of a change. Undoped CaTiO₃'s permittivity in r²SCAN+rVV10 is about 290 to 590 along its axes, against a measured 170 at room temperature (quoted by Železný and others)."], "members": [{"member": "1 Hf for Ti", "note": "By formal charges, its ions' shifts give a polarisation in µC/cm² of 10.4 in r²SCAN+rVV10, 11.2 in PBEsol and 5.9 in the LDA. Its own record lists a doubt.", "r²SCAN+rVV10": 4.9, "PBEsol": 6.6, "LDA": 5.0}, {"member": "1 Zr for Ti", "note": "By formal charges, its ions' shifts give a polarisation in µC/cm² of 8 in r²SCAN+rVV10, 8.4 in PBEsol and 6.5 in the LDA. Its own record lists a doubt.", "r²SCAN+rVV10": 6.7, "PBEsol": 7.4, "LDA": 5.2}], "agreement": {"margin": 0.3, "all methods": {"on_each_member's_sign": {"agree": 2, "disagree": 0}, "on_each_pair's_order": {"agree": 0, "disagree": 0, "too_close_to_tell": 1}}, "PBEsol against r²SCAN+rVV10": {"on_each_member's_sign": {"agree": 2, "disagree": 0}, "on_each_pair's_order": {"agree": 1, "disagree": 0}, "mean_difference": 1.2, "mean_absolute_difference_as_percent_of_the_mean_size": 20.7, "mean_absolute_difference_in_changes_between_members_as_percent_of_their_mean_size": 55.6}, "LDA against r²SCAN+rVV10": {"on_each_member's_sign": {"agree": 2, "disagree": 0}, "on_each_pair's_order": {"agree": 0, "disagree": 0, "too_close_to_tell": 1}, "mean_difference": -0.7, "mean_absolute_difference_as_percent_of_the_mean_size": 13.8, "mean_absolute_difference_in_changes_between_members_as_percent_of_their_mean_size": 88.9}}}, {"quantity": "the permittivity between fields of ±1 MV/cm along the most polarisable axis", "methods_and_checks": ["DFT in VASP at 0 K, in small ordered cells, from structures that the learned potential PET-MAD proposed. Each functional has its own relaxations. Of the checks against measurements that bear on such cells, r²SCAN+rVV10 passed none and missed 1, as the members' records say. A doped cell is one arrangement in one shape of cell, either of which can decide the sign of a change."], "members": [{"member": "1 Hf for Ti", "note": "Its own record lists a doubt.", "r²SCAN+rVV10": 160.0, "PBEsol": 173.0, "LDA": 139.0}, {"member": "1 Zr for Ti", "note": "Its own record lists a doubt.", "r²SCAN+rVV10": 169.0, "PBEsol": 180.0, "LDA": 143.0}], "agreement": {"margin": 4.3, "all methods": {"on_each_member's_sign": {"agree": 2, "disagree": 0}, "on_each_pair's_order": {"agree": 0, "disagree": 0, "too_close_to_tell": 1}}, "PBEsol against r²SCAN+rVV10": {"on_each_member's_sign": {"agree": 2, "disagree": 0}, "on_each_pair's_order": {"agree": 1, "disagree": 0}, "mean_difference": 12.0, "mean_absolute_difference_as_percent_of_the_mean_size": 7.3, "mean_absolute_difference_in_changes_between_members_as_percent_of_their_mean_size": 22.2}, "LDA against r²SCAN+rVV10": {"on_each_member's_sign": {"agree": 2, "disagree": 0}, "on_each_pair's_order": {"agree": 0, "disagree": 0, "too_close_to_tell": 1}, "mean_difference": -23.5, "mean_absolute_difference_as_percent_of_the_mean_size": 14.3, "mean_absolute_difference_in_changes_between_members_as_percent_of_their_mean_size": 55.6}}}, {"quantity": "the gap, in eV", "methods_and_checks": ["DFT in VASP at 0 K, in small ordered cells, from structures that the learned potential PET-MAD proposed. Each functional has its own relaxations, but for the hybrids and any G₀W₀, which are on the r²SCAN+rVV10 structures. Of the checks against measurements that bear on such cells, HSE06 passed 1 and missed none, as the members' records say. A doped cell is one arrangement in one shape of cell, either of which can decide the sign of a change."], "members": [{"member": "1 Hf for Ti", "note": "Its own record lists a doubt.", "r²SCAN+rVV10": 2.82, "PBEsol": 2.47, "LDA": 2.38, "HSE06": 4.0, "dielectric-dependent hybrid": 4.0}, {"member": "1 Zr for Ti", "note": "Its own record lists a doubt.", "r²SCAN+rVV10": 2.84, "PBEsol": 2.48, "LDA": 2.4, "HSE06": 4.02, "dielectric-dependent hybrid": 4.01}], "agreement": {"margin": 0.02, "all methods": {"on_each_member's_sign": {"agree": 2, "disagree": 0}, "on_each_pair's_order": {"agree": 0, "disagree": 0, "too_close_to_tell": 1}}, "PBEsol against r²SCAN+rVV10": {"on_each_member's_sign": {"agree": 2, "disagree": 0}, "on_each_pair's_order": {"agree": 0, "disagree": 0, "too_close_to_tell": 1}, "mean_difference": -0.355, "mean_absolute_difference_as_percent_of_the_mean_size": 12.5, "mean_absolute_difference_in_changes_between_members_as_percent_of_their_mean_size": 50.0}, "LDA against r²SCAN+rVV10": {"on_each_member's_sign": {"agree": 2, "disagree": 0}, "on_each_pair's_order": {"agree": 0, "disagree": 0, "too_close_to_tell": 1}, "mean_difference": -0.44, "mean_absolute_difference_as_percent_of_the_mean_size": 15.5, "mean_absolute_difference_in_changes_between_members_as_percent_of_their_mean_size": 0.0}, "HSE06 against r²SCAN+rVV10": {"on_each_member's_sign": {"agree": 2, "disagree": 0}, "on_each_pair's_order": {"agree": 0, "disagree": 0, "too_close_to_tell": 1}, "mean_difference": 1.18, "mean_absolute_difference_as_percent_of_the_mean_size": 41.7, "mean_absolute_difference_in_changes_between_members_as_percent_of_their_mean_size": 0.0}, "dielectric-dependent hybrid against r²SCAN+rVV10": {"on_each_member's_sign": {"agree": 2, "disagree": 0}, "on_each_pair's_order": {"agree": 0, "disagree": 0, "too_close_to_tell": 1}, "mean_difference": 1.18, "mean_absolute_difference_as_percent_of_the_mean_size": 41.5, "mean_absolute_difference_in_changes_between_members_as_percent_of_their_mean_size": 50.0}}}]}